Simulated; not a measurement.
{"material": "amorphous SiO₂/largely crystalline HfO₂ with an oxide layer of 50% La and 50% Mg", "family": "dipole layers between amorphous silica and largely crystalline hafnia", "design": {"dopant": "La", "codopant": "Mg", "share": 50}, "added_cations_1e14_per_cm2": {"La": 3.63, "Mg": 3.63}, "method": "Learned potentials made this structure. NEP89 quenched the two films, and PET-MAD relaxed them, and then, with every mass set to 25 u, melted the middle of the stack at 5000 K, held it at 3200 K for 4.5 ps, cooled it to 1400 K in 9 ps and then to 100 K, and relaxed it. r²SCAN at 500 eV (PAW, Γ point, dipole correction) then relaxed it for up to 12 steps, towards 0.12 eV/Å. Atoms tagged 0 stayed where the potentials put them, and those tagged 2 moved as one body. The undoped stacks' and crystalline oxides' values were calculated beforehand in the DFT code, with the same PAW files. A threshold shift is the vacuum step of a blank, which is the same stack with a layer of HfO₂, less this stack's.", "check_against_measurements": "This method missed its check: for six elements, differences between mean shifts were 0.32 V off, where 0.25 was allowed and predicting no change gives 0.44. That supports a large change's direction, and not its size. The other quantities are unchecked.", "limits": "There is no silicon channel, gate metal or fixed charge, and the layer was put at the interface by hand. The potentials have no explicit long-range electrostatics. PET-MAD's energies favour large dipoles more than r²SCAN's do, so it probably exaggerates differences between layers. The slab's free faces can set its gap. The melt's height is fixed by an assumed volume for each oxide, which the added thickness mostly repeats.", "note": "This is one small glass. Its step scatters from glass to glass by 0.6 to 1.2 V, depending on the layer, so only the mean of many is a prediction. A state's shares are as the DFT code divides it among the atoms, and another division would give other shares.", "zero_of_the_shifts": "The blank only adds HfO₂ to HfO₂, which should shift nothing, yet its vacuum step lies 0.26 ± 0.05 V from that of the stack with no layer, for an unknown cause. So the zero of these shifts is unsure by about that much, and those from the blank were mostly more negative than the measured ones.", "threshold_shift_of_all_cells_V": {"mean": -0.512, "standard_error": 0.077, "cells": 128, "mean_from_the_stack_with_no_layer": -0.247}, "r2SCAN": {"vacuum_step_hafnia_less_silica_eV": -1.308, "slab_gap_eV": 3.997, "highest_filled_state_shares": {"Si": 0.0, "O": 0.94, "Hf": 0.04, "Mg": 0.0, "La": 0.01}, "lowest_empty_state_shares": {"Si": 0.0, "O": 0.39, "Hf": 0.61, "Mg": 0.0, "La": 0.0}, "threshold_shift_V": -0.609, "largest_force_left_eV_per_angstrom": 1.279, "dopants": {"La": {"effective_coordination_number": 6.06, "oxygen_bond_angstrom": 2.499, "share_of_its_oxygens_on_Si": 0.41, "share_of_its_oxygens_on_Hf": 0.59}, "Mg": {"effective_coordination_number": 3.87, "oxygen_bond_angstrom": 1.979, "share_of_its_oxygens_on_Si": 0.47, "share_of_its_oxygens_on_Hf": 0.6}}, "Si_O_Si_bridges": 43, "oxygens_on_one_Si": 10, "O_O_bonds": 0}, "structure_from_the_learned_potentials": {"cell_angstrom": [10.5, 10.5, 29.0], "elements": "Si Si O O Si O Si O O O O O Si O O O Si O O O O Si O O Si O O O O O Si O O O O O O Si O O Si O O O Si O O O O O O Si O Si O O O Si O Si Si O Si Si Si Si Si O Si O Si O O O O Hf O Hf O O Hf O O Hf Hf Hf O Hf Hf O Hf O O O O O O O O Hf Hf O O O Hf Hf O Hf O O O O O Hf O O Hf Hf O O O Hf O O O O O Hf O O O Hf Hf O O O O Hf Hf Hf O O O O O Mg La O Mg Mg Mg O O O La La La O O O O O", "tags": "111011001010100101001111001110011000111011100111001000000111101000000110222122221111121121111222212122212212221121122211112111211122212211212121111111111111111111", "positions_angstrom": [[0.286, 7.354, 11.088], [9.95, 4.516, 11.444], [9.675, 7.755, 10.014], [8.092, 8.083, 7.882], [0.134, 2.633, 9.228], [6.747, 7.889, 14.071], [3.524, 4.917, 7.908], [3.116, 3.634, 6.963], [4.077, 0.448, 10.969], [4.098, 6.416, 5.416], [4.107, 3.224, 11.521], [0.769, 2.7, 5.987], [1.716, 9.374, 12.213], [2.774, 8.664, 6.386], [2.64, 6.227, 7.549], [7.665, 1.591, 9.837], [5.498, 5.743, 6.048], [0.298, 3.955, 10.183], [1.29, 6.825, 5.46], [4.812, 10.078, 5.98], [4.076, 8.347, 10.274], [4.401, 4.627, 10.734], [10.299, 6.037, 11.83], [1.931, 9.821, 10.657], [6.309, 0.128, 6.174], [5.06, 5.32, 7.555], [7.513, 3.52, 18.661], [3.998, 5.952, 11.615], [3.405, 4.619, 9.467], [6.863, 2.955, 7.617], [2.055, 2.389, 6.943], [5.244, 2.083, 9.483], [1.689, 10.352, 13.459], [10.346, 6.828, 7.801], [1.585, 2.335, 8.501], [8.13, 5.674, 8.895], [0.064, 1.877, 14.415], [8.661, 1.023, 11.0], [5.961, 1.591, 12.234], [6.619, 6.899, 5.992], [9.471, 2.738, 13.636], [10.101, 1.44, 10.222], [7.261, 6.86, 11.17], [3.594, 10.123, 8.415], [2.75, 7.057, 6.155], [8.366, 4.406, 11.16], [5.945, 4.733, 10.296], [8.297, 10.04, 11.424], [6.418, 1.572, 5.415], [9.166, 7.465, 5.56], [10.381, 3.803, 12.818], [3.431, 10.082, 6.809], [10.021, 4.987, 6.05], [7.791, 7.989, 6.275], [2.642, 0.963, 6.445], [6.151, 4.342, 5.441], [6.517, 0.387, 7.759], [3.255, 7.329, 11.246], [0.313, 8.539, 12.212], [3.44, 9.842, 9.992], [4.909, 1.837, 11.066], [9.66, 3.036, 7.97], [7.382, 5.486, 10.4], [9.029, 7.041, 8.721], [10.364, 6.546, 6.19], [6.956, 3.012, 5.984], [6.589, 1.735, 8.645], [8.534, 3.008, 5.588], [9.867, 3.431, 6.395], [8.686, 1.845, 12.477], [5.878, 6.86, 15.054], [7.341, 9.453, 5.722], [6.061, 7.329, 23.579], [8.453, 9.078, 21.572], [3.253, 0.328, 23.526], [5.365, 7.358, 18.267], [5.732, 2.078, 21.768], [9.87, 0.325, 22.057], [6.06, 0.329, 23.579], [3.203, 9.079, 21.57], [0.163, 7.227, 17.211], [6.573, 5.451, 15.447], [4.365, 3.893, 19.898], [3.28, 2.136, 19.475], [2.704, 5.536, 16.074], [7.204, 9.078, 23.156], [1.32, 0.189, 16.076], [8.709, 2.132, 19.395], [4.619, 7.328, 22.052], [1.474, 5.773, 17.821], [2.736, 8.943, 19.496], [3.937, 3.942, 15.682], [8.562, 10.108, 14.514], [5.732, 5.578, 21.767], [3.203, 2.079, 21.57], [0.811, 0.325, 23.582], [3.203, 5.582, 21.57], [4.559, 1.872, 17.892], [8.501, 3.829, 23.531], [8.456, 5.375, 19.291], [1.956, 5.575, 23.157], [6.06, 3.829, 23.581], [0.481, 9.077, 21.769], [4.05, 9.074, 17.84], [7.206, 5.578, 23.158], [1.956, 2.076, 23.157], [10.06, 2.057, 17.886], [7.205, 2.077, 23.158], [0.811, 3.826, 23.585], [3.251, 3.828, 23.525], [9.434, 5.326, 17.516], [4.313, 7.362, 19.952], [8.452, 2.079, 21.573], [7.864, 8.903, 15.859], [1.965, 3.598, 19.05], [3.252, 7.329, 23.528], [9.868, 7.326, 22.058], [4.62, 3.829, 22.053], [4.41, 0.268, 19.964], [9.709, 3.879, 19.973], [6.574, 8.815, 18.898], [2.777, 5.523, 19.48], [0.48, 5.576, 21.77], [6.58, 10.483, 16.43], [1.844, 7.221, 19.962], [6.652, 5.933, 18.654], [0.48, 2.076, 21.772], [5.59, 0.136, 18.209], [3.99, 5.819, 17.748], [1.98, 0.509, 19.116], [0.812, 7.326, 23.582], [1.957, 9.075, 23.156], [9.868, 3.826, 22.058], [9.231, 7.336, 19.59], [8.502, 7.328, 23.532], [8.502, 0.327, 23.53], [7.298, 0.676, 19.152], [8.424, 9.229, 19.443], [4.62, 0.33, 22.054], [0.453, 0.214, 17.854], [5.731, 9.079, 21.766], [9.759, 0.239, 19.879], [8.452, 5.58, 21.572], [1.33, 4.096, 15.855], [8.37, 3.381, 14.645], [8.527, 5.23, 15.619], [5.583, 3.999, 17.388], [4.246, 0.664, 14.818], [0.475, 3.918, 17.713], [10.487, 10.499, 14.466], [7.612, 8.405, 12.177], [9.119, 7.264, 15.835], [9.188, 9.388, 17.497], [1.136, 8.779, 18.136], [6.608, 1.289, 14.284], [3.228, 9.194, 15.25], [2.432, 2.255, 14.837], [4.243, 6.816, 14.973], [1.797, 7.058, 10.566], [2.922, 8.264, 12.581], [6.122, 7.808, 16.413], [1.557, 7.296, 15.756]]}, "structure_after_r2SCAN": {"cell_angstrom": [10.5, 10.5, 29.0], "elements": "Si Si O O Si O Si O O O O O Si O O O Si O O O O Si O O Si O O O O O Si O O O O O O Si O O Si O O O Si O O O O O O Si O Si O O O Si O Si Si O Si Si Si Si Si O Si O Si O O O O Hf O Hf O O Hf O O Hf Hf Hf O Hf Hf O Hf O O O O O O O O Hf Hf O O O Hf Hf O Hf O O O O O Hf O O Hf Hf O O O Hf O O O O O Hf O O O Hf Hf O O O O Hf Hf Hf O O O O O Mg La O Mg Mg Mg O O O La La La O O O O O", "tags": "111011001010100101001111001110011000111011100111001000000111101000000110222122221111121121111222212122212212221121122211112111211122212211212121111111111111111111", "positions_angstrom": [[0.4, 7.272, 11.003], [9.802, 4.463, 11.532], [9.653, 7.745, 10.054], [8.092, 8.083, 7.882], [0.121, 2.531, 9.208], [7.488, 7.874, 13.659], [3.524, 4.917, 7.908], [3.116, 3.634, 6.963], [4.3, 0.305, 10.936], [4.098, 6.416, 5.416], [4.041, 3.083, 11.465], [0.769, 2.7, 5.987], [1.884, 9.258, 12.139], [2.774, 8.664, 6.386], [2.64, 6.227, 7.549], [7.71, 1.65, 9.787], [5.498, 5.743, 6.048], [0.18, 3.646, 10.423], [1.29, 6.825, 5.46], [4.812, 10.078, 5.98], [4.164, 8.22, 10.145], [4.377, 4.495, 10.692], [10.363, 5.961, 11.705], [2.075, 9.747, 10.596], [6.309, 0.128, 6.174], [5.06, 5.32, 7.555], [8.4, 3.13, 18.246], [3.993, 5.808, 11.58], [3.363, 4.549, 9.444], [6.863, 2.955, 7.617], [2.055, 2.389, 6.943], [5.22, 2.054, 9.427], [2.077, 10.267, 13.306], [10.346, 6.828, 7.801], [1.585, 2.335, 8.501], [8.13, 5.674, 8.895], [0.577, 1.963, 13.963], [8.757, 0.975, 10.832], [6.06, 1.75, 12.166], [6.619, 6.899, 5.992], [9.642, 2.518, 13.586], [10.149, 1.142, 9.944], [7.152, 6.852, 10.986], [3.594, 10.123, 8.415], [2.75, 7.057, 6.155], [8.255, 4.43, 11.159], [5.903, 4.629, 10.216], [8.213, 10.083, 11.4], [6.418, 1.572, 5.415], [9.166, 7.465, 5.56], [9.958, 4.065, 13.135], [3.431, 10.082, 6.809], [10.021, 4.987, 6.05], [7.791, 7.989, 6.275], [2.642, 0.963, 6.445], [6.151, 4.342, 5.441], [6.517, 0.387, 7.759], [3.336, 7.198, 11.11], [0.466, 8.454, 12.105], [3.576, 9.744, 9.958], [4.998, 1.773, 11.015], [9.66, 3.036, 7.97], [7.295, 5.448, 10.326], [9.029, 7.041, 8.721], [10.364, 6.546, 6.19], [6.956, 3.012, 5.984], [6.589, 1.735, 8.645], [8.534, 3.008, 5.588], [9.867, 3.431, 6.395], [9.0, 1.85, 12.22], [6.724, 6.688, 14.56], [7.341, 9.453, 5.722], [7.039, 6.94, 23.101], [9.431, 8.689, 21.094], [4.231, -0.061, 23.048], [6.317, 6.903, 17.774], [6.71, 1.69, 21.29], [10.848, -0.064, 21.579], [7.038, -0.06, 23.101], [4.182, 8.691, 21.091], [1.083, 6.823, 16.826], [7.496, 5.274, 14.702], [5.282, 3.52, 19.485], [4.312, 1.784, 18.986], [3.639, 5.157, 15.616], [8.183, 8.689, 22.678], [2.186, 0.263, 15.812], [9.598, 1.761, 18.932], [5.597, 6.94, 21.574], [2.403, 5.357, 17.379], [3.731, 8.549, 19.024], [4.872, 3.61, 15.072], [9.436, 9.892, 14.217], [6.71, 5.189, 21.289], [4.181, 1.691, 21.092], [1.789, -0.064, 23.104], [4.181, 5.193, 21.092], [5.595, 1.518, 17.42], [9.479, 3.441, 23.053], [9.388, 4.955, 18.761], [2.934, 5.187, 22.679], [7.038, 3.441, 23.103], [1.459, 8.688, 21.291], [5.023, 8.675, 17.375], [8.184, 5.189, 22.679], [2.934, 1.687, 22.679], [10.934, 1.673, 17.438], [8.183, 1.689, 22.679], [1.789, 3.438, 23.107], [4.23, 3.44, 23.047], [10.358, 4.91, 16.988], [5.293, 6.948, 19.476], [9.431, 1.691, 21.095], [8.828, 8.601, 15.49], [2.944, 3.156, 18.508], [4.231, 6.94, 23.05], [10.847, 6.937, 21.579], [5.598, 3.441, 21.575], [5.388, -0.116, 19.501], [10.658, 3.49, 19.485], [7.531, 8.372, 18.434], [3.759, 5.091, 18.985], [1.459, 5.188, 21.292], [7.453, 10.075, 16.016], [2.81, 6.847, 19.416], [7.641, 5.506, 18.006], [1.458, 1.688, 21.294], [6.535, -0.26, 17.77], [4.954, 5.373, 17.244], [2.957, 0.1, 18.804], [1.791, 6.937, 23.104], [2.936, 8.686, 22.678], [10.847, 3.437, 21.58], [10.227, 6.939, 19.002], [9.48, 6.94, 23.054], [9.48, -0.062, 23.052], [8.25, 0.235, 18.742], [9.347, 8.834, 18.987], [5.598, -0.059, 21.576], [1.403, -0.117, 17.605], [6.709, 8.69, 21.288], [10.716, -0.148, 19.442], [9.431, 5.192, 21.094], [2.284, 3.713, 15.386], [8.494, 2.554, 14.767], [9.448, 5.113, 15.003], [6.739, 3.555, 16.498], [4.895, 0.152, 14.511], [1.399, 3.495, 17.211], [11.14, 10.667, 14.531], [7.884, 8.282, 11.725], [10.066, 6.97, 15.426], [10.172, 9.077, 17.087], [2.238, 8.454, 17.457], [7.139, 0.492, 13.77], [3.737, 8.836, 15.131], [3.311, 1.983, 14.266], [5.093, 6.621, 14.586], [1.865, 6.957, 10.408], [3.036, 8.09, 12.451], [7.129, 7.427, 15.993], [2.365, 6.798, 15.279]]}, "run_times": ["melt and quench of 2 cells with the learned potential PET-MAD, 64 runs (162 atoms): 2,331 to 4,431 s each on 4 vCPUs (AMD EPYC, Intel Xeon).", "r²SCAN relaxation, 128 runs (162 atoms): 132 to 919 s each on 16 vCPUs (AMD EPYC, Intel Xeon).", "HSE06 single point, 4 runs (162 atoms): 407 to 680 s each on 16 vCPUs (AMD EPYC, Intel Xeon)."]}